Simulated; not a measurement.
{"formula": "AgCuIn10S16", "space_group": "P-4m2", "property": "Bader charges", "method": {"name": "r²SCAN, with Bader's analysis of the density", "program": "our DFT code", "known_error": "In our tests on over 100 crystals, our DFT code's and VASP's mean charges of an element differed by 0.01 e in the median, and by about 0.3 e at most, in perchlorates, where our DFT code's match a calculation with all the electrons."}, "notes": ["Sites are numbered by element in the order of the structure's list, and are given only where an element's atoms differ by 0.05 e or more.", "A Bader charge is not an oxidation state: in a salt it's usually smaller, and in an alloy it also counts how the atoms share the space.", "Our own script averages the atoms' charges, and gives any maximum of the density on a bond between two like atoms of a non-metal or metalloid to those atoms.", "The remaining notes are on the crystal's structure and ground state.", "r²SCAN puts Cu's and Ag's filled d levels too high, so such a compound's gap is typically 0.6 to 1.1 eV too narrow, and can close."], "structure": {"cell": {"a": 7.633, "c": 10.828}, "sites": [["Ag", "1a", 0, 0, 0], ["Cu", "1c", 0.5, 0.5, 0.5], ["In", "2g", 0, 0.5, 0.2504], ["In", "4j", 0.2663, 0, 0.3746], ["In", "4k", 0.2423, 0.5, 0.863], ["S", "4j", 0.2311, 0, 0.6173], ["S", "4j", 0.2658, 0, 0.1373], ["S", "4k", 0.2483, 0.5, 0.623], ["S", "4k", 0.2661, 0.5, 0.1144]], "relaxed_in": "r²SCAN", "starting_structure": "a calculated one from the Materials Project"}, "values": {"mean_charges_e": {"Ag": 0.46, "Cu": 0.58, "In": 1.44, "S": -0.96}, "charges_of_unlike_sites_e": {"In1": 1.39, "In2": 1.44, "In3": 1.45}, "mean_basin_volumes_Å3": {"Ag": 22.7, "Cu": 15.2, "In": 16.0, "S": 27.0}}, "ground_state": {"method": "r²SCAN", "program": "our DFT code", "energy_above_hull_meV_per_atom": 0, "magnetic_order": "none"}, "run_times": {"this_property": ["Our DFT code, r²SCAN single point with Bader charges (28 atoms, 64 k-points): 67 s on 4 vCPUs (AMD EPYC)."]}}